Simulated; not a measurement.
{"formula": "Ba2CaPtO6", "space_group": "Fm-3m", "property": "magnetocrystalline anisotropy and orbital moments", "method": {"name": "r²SCAN with spin–orbit coupling, by second variation with a local stand-in for r²SCAN's exchange–correlation kernel in the spins' response", "program": "dft", "known_error": "On 20 ferromagnetic metals in our tests, given their measured structures and orders, it had the measured easy direction for 15 and the anisotropy constant within a factor of two for 10, but another order can reverse its sign."}, "notes": ["These values belong to the calculated collinear order, which may well not be the real one, and another order would have others.", "The finest k-mesh has 343 points, with 89 empty bands and a smearing of 0.1 eV.", "By its cubic symmetry the crystal has no anisotropy of second order.", "The remaining notes are on the crystal's structure and ground state.", "Without a U, r²SCAN can turn an insulating oxide or halide with moments into a metal.", "The magnetic orders were compared without spin–orbit coupling, which is strong on Pt, and can change which is lowest.", "r²SCAN can give a metal moments that are too large, or that the real one lacks, and can choose the wrong order."], "caution": "The crystal's structure or ground state is in some doubt; see the notes after the results.", "values": {"anisotropy_constant_MJ_per_m3": null}, "structure": {"cell": {"a": 8.373}, "sites": [["Ba", "8c", 0.25, 0.25, 0.25], ["Ca", "4a", 0, 0, 0], ["Pt", "4b", 0.5, 0.5, 0.5], ["O", "24e", 0.268, 0, 0]], "relaxed_in": "r²SCAN", "starting_structure": "a calculated one from the Open Quantum Materials Database"}, "ground_state": {"method": "r²SCAN", "program": "dft", "energy_above_hull_meV_per_atom": 0, "magnetic_order": "ferromagnetic"}, "notes_on_the_results": {"notes": ["None of the figures below is given as a value, since it is an oxide or a halide that comes out as a metal, which is often false and then spoils the anisotropy.", "Spin–orbit coupling is added to the collinear state by second variation. In r²SCAN the spin moments within atomic spheres are Pt 0.62, O 0.17 μB. The net spin moment gives μ₀M = 0.16 T.", "Orbital moments within atomic spheres, in second variation, with the spins along a, and positive where parallel to the atom's spin: Ba −0.005; Pt 0.184; O 0.024 μB.", "The remaining notes are on the crystal's structure and ground state.", "By the formula's charges, its Pt has four 5d electrons, and in an octahedron spin–orbit coupling usually leaves such an ion with no moment (J = 0). So the real crystal may well have no moments on Pt, and no order of them. In our tests K₂OsBr₆ and Ba₂YIrO₆ kept their moments even with the coupling, though both are really non-magnetic (Warzanowski et al., doi:10.1103/PhysRevB.108.125120, 2023; and Hammerath et al., arXiv:1707.06027, 2017)."]}, "run_times": {"this_property": ["r²SCAN single point with force-theorem magnetic anisotropy (10 atoms, 7×7×7 k-mesh, spin-polarised): 42 s on 4 vCPUs (AMD EPYC)."]}}